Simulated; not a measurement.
{"formula": "Sc4AlSnN2", "space_group": "P-6m2", "property": "orbital make-up of the electronic states", "method": {"name": "r²SCAN, with Löwdin's projections of the states", "program": "our DFT code", "known_error": "In our tests on 61 crystals, our DFT code and VASP agreed within 0.05 eV on a centre and 1 point on a share nine times in ten, but another choice of orbitals often changes a share by 10 to 60% of itself, and typically moves a centre by 0.1 eV, or by 0.3 for an early metal's d and 0.7 for a metal's p."}, "notes": ["Our DFT code projects the states on free atoms' orbitals, made orthogonal by Löwdin's method, and our own script averages over energy, so counts and shares are approximate.", "A shell's centre is the mean energy of the middle 80% of its filled states, over all its element's atoms, and its marks are the means around their 10% and 90% points. Its count includes its share of the bonds, so a formally empty shell has one too.", "What a shell has below the lowest energy that is counted, as in the 2s bands of N, O and F, is left out, so its count can be short.", "Energies are from the Fermi level, and states are counted down to −12 eV, or −17 for Sn 5s. A shell may have gaps between its marks, so its centre is a mean and needn't be a level. Weight in a distant band can pull a mark far out, and the centre too.", "Densities of states are of both spins, and are converged to about 5%, except beside narrow peaks and in dips. Those at the Fermi level are averaged over about 0.1 eV, so beside a steep edge they take in its tail.", "The rest of the states lies in shells that aren't named, such as most elements' outer s, or in no orbital, as between the atoms. Most metals' empty p shells aren't projected on, so their neighbours' counts and shares take in part of that weight.", "The d shell of Sc is wide enough to take in part of the neighbours' states, so its weight in the filled states and at the Fermi level can be too high.", "These states are calculated without spin–orbit coupling, which would split Sn 5p."], "values": {"filled_shells": {"Sc 3d": {"electrons_per_atom": 1.7, "centre_eV": -2.45, "lower_mark_eV": -5.0, "upper_mark_eV": -0.2}, "Al 3p": {"electrons_per_atom": 2.4, "centre_eV": -1.91, "lower_mark_eV": -5.4, "upper_mark_eV": -0.4}, "Sn 5s": {"electrons_per_atom": 1.5, "centre_eV": -7.48, "lower_mark_eV": -10.2, "upper_mark_eV": -3.2}, "Sn 5p": {"electrons_per_atom": 2.9, "centre_eV": -3.0, "lower_mark_eV": -7.3, "upper_mark_eV": -1.2}, "N 2p": {"electrons_per_atom": 4.2, "centre_eV": -4.16, "lower_mark_eV": -5.1, "upper_mark_eV": -3.4}}, "states_at_the_fermi_level_per_eV_per_atom": 0.43, "mean_states_per_eV_per_atom_in_ranges_from_the_fermi_level": {"−1.5 to 0 eV": 0.41, "−0.3 to 0 eV": 0.51, "0 to 0.3 eV": 0.35, "0 to 1.5 eV": 0.41}, "shares_at_the_fermi_level_percent": {"Sc 3d": 79, "Al 3p": 9, "Sn 5p": 4, "N 2p": 2, "Sn 5s": 1, "the rest": 6}, "states_at_the_fermi_level_per_eV_per_atom_of_its_element": {"Sc 3d": 0.68, "Al 3p": 0.31, "Sn 5s": 0.019, "Sn 5p": 0.15, "N 2p": 0.026}}, "structure": {"cell": {"a": 3.252, "c": 14.447}, "sites": [["Sc", "2g", 0, 0, 0.331], ["Sc", "2h", "1/3", "2/3", 0.1643], ["Al", "1a", 0, 0, 0], ["Sn", "1d", "1/3", "2/3", 0.5], ["N", "2i", "2/3", "1/3", 0.2501]], "relaxed_in": "r²SCAN", "starting_structure": "a calculated one from the Open Quantum Materials Database"}, "ground_state": {"method": "r²SCAN", "program": "our DFT code", "energy_above_hull_meV_per_atom": 103, "magnetic_order": "none"}, "notes_on_the_results": {"notes": ["Within 1.5 eV of the Fermi level the density of states, per eV and atom and averaged over about 0.1 eV, is highest (0.57) at +1.40 eV. Within 1.5 eV of the Fermi level it is lowest (0.22) at −1.20 eV."]}, "run_times": {"this_property": ["Our DFT code, r²SCAN single point with density of states (8 atoms, 507 k-points, 2,645-point k-mesh for the density of states): 44 s on 4 vCPUs (AMD EPYC)."]}}